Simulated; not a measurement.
{"material": "amorphous SiO₂/largely crystalline HfO₂ with an oxide layer of Sn, at 10.9×10¹⁴ cations/cm²", "family": "thinner and thicker dipole layers between amorphous silica and largely crystalline hafnia", "design": {"dopant": "Sn", "codopant": null, "share": 50, "cations": 12}, "added_cations_1e14_per_cm2": {"Sn": 10.88}, "method": "Learned potentials made this structure. NEP89 quenched the two films, and PET-MAD relaxed them, and then, with every mass set to 25 u, melted the middle of the stack at 5000 K, held it at 3200 K for 4.5 ps, cooled it to 1400 K in 9 ps and then to 100 K, and relaxed it. r²SCAN at 500 eV (PAW, Γ point, dipole correction) then relaxed it for up to 12 steps, towards 0.12 eV/Å. Atoms tagged 0 stayed where the potentials put them, and those tagged 2 moved as one body. The undoped stacks' and crystalline oxides' values were calculated beforehand in the DFT code, with the same PAW files. A threshold shift is the vacuum step of a blank, which is the same stack with a layer of HfO₂, less this stack's. The blank's layer has as many cations as this one. What HSE06 adds to the blank is taken from a blank with eight. No cell was tested for whether bonds still join the silica to the hafnia.", "check_against_measurements": "At this dose the method failed its check. With La, Al and Y, mean shifts from the blank were 0.37 V off, where predicting no shift gives 0.29, though the three came out in the measured order. From the stack with no layer, which wasn't the check's zero, they were 0.20 V off. The measured values were interpolated or scaled from other doses, and the other elements and quantities are unchecked at this one. No measured shift was compared for Sn.", "limits": "There is no silicon channel, gate metal or fixed charge, and the layer was put at the interface by hand. The potentials have no explicit long-range electrostatics. PET-MAD's energies favour large dipoles more than r²SCAN's do, so it probably exaggerates differences between layers. The slab's free faces can set its gap. The melt's height is fixed by an assumed volume for each oxide, which the added thickness mostly repeats.", "note": "This is one small glass. Its step scatters from glass to glass by 0.6 to 1.2 V, depending on the layer, so only the mean of many is a prediction. A state's shares are as the DFT code divides it among the atoms, and another division would give other shares.", "zero_of_the_shifts": "The blank only adds HfO₂ to HfO₂, which should shift nothing, yet its vacuum step lies 0.41 ± 0.05 V from that of the stack with no layer, for an unknown cause. So the zero of these shifts is unsure by about that much, and those from the blank were mostly more negative than the measured ones.", "threshold_shift_of_all_cells_V": {"mean": 0.073, "standard_error": 0.07, "cells": 122, "mean_from_the_stack_with_no_layer": 0.473}, "r2SCAN": {"vacuum_step_hafnia_less_silica_eV": -2.544, "slab_gap_eV": 1.787, "highest_filled_state_shares": {"O": 0.96, "Si": 0.03, "Hf": 0.0, "Sn": 0.01}, "lowest_empty_state_shares": {"O": 0.55, "Si": 0.0, "Hf": 0.12, "Sn": 0.33}, "threshold_shift_V": 1.46, "largest_force_left_eV_per_angstrom": 0.1, "dopants": {"Sn": {"effective_coordination_number": 4.89, "oxygen_bond_angstrom": 2.033, "share_of_its_oxygens_on_Si": 0.3, "share_of_its_oxygens_on_Hf": 0.56}}, "Si_O_Si_bridges": 39, "oxygens_on_one_Si": 18, "O_O_bonds": 0}, "structure_from_the_learned_potentials": {"cell_angstrom": [10.5, 10.5, 31.0], "elements": "O O O Si O O Si O O Si Si Si O O Si Si O Si O Si O Si Si Si O O Si O Si O O O Si Si O O Si O O Si O O Si O O O O O O O O O O Si O Si Si O O Si O O O O O O O O Si O O O O O O O Hf Hf Hf Hf Hf Hf O Hf O Hf O O O O Hf O Hf O O O Hf O O Hf O O O O O O Hf Hf O O O O Hf Hf O O O O O O O O O O Hf O O O O O Hf Hf Hf Hf O Hf O Hf O O O O O Hf O O Sn O O O O Sn O O Sn O O O O Sn Sn Sn O O O Sn O Sn O O O Sn Sn Sn O O O Sn O O", "tags": "100100001000001110111101111100100010100001000010111100110001100001110101211222212111111212221122221122111111212121212111212221212211222212121221111111111111111111111111111111111111", "positions_angstrom": [[0.643, 2.443, 14.011], [1.394, 6.51, 7.561], [8.62, 4.161, 5.304], [0.882, 6.209, 11.038], [8.257, 10.079, 8.843], [5.277, 7.773, 5.775], [3.845, 8.242, 6.343], [9.301, 0.424, 6.742], [4.872, 7.987, 10.517], [4.896, 7.31, 9.054], [1.675, 0.043, 8.929], [8.517, 4.153, 8.431], [9.757, 8.275, 7.475], [2.667, 0.768, 7.892], [7.918, 10.047, 10.429], [7.236, 2.194, 11.13], [8.24, 2.421, 16.74], [6.628, 7.547, 6.629], [4.288, 5.832, 9.264], [2.214, 1.074, 11.705], [4.128, 2.649, 10.115], [8.206, 7.769, 12.332], [4.367, 3.67, 6.346], [5.529, 8.854, 11.717], [8.311, 0.98, 11.075], [9.059, 9.748, 17.211], [7.599, 4.978, 11.201], [2.338, 5.425, 11.198], [2.022, 5.938, 6.178], [6.277, 7.185, 8.196], [8.669, 8.782, 11.135], [3.202, 4.806, 6.212], [3.911, 0.792, 6.881], [8.727, 9.536, 7.393], [6.601, 2.409, 9.629], [3.847, 7.892, 7.947], [0.744, 0.835, 14.071], [3.892, 2.138, 5.923], [4.679, 3.568, 7.935], [0.535, 7.675, 8.281], [0.061, 2.708, 6.472], [6.003, 1.908, 12.13], [7.195, 4.681, 5.974], [7.486, 8.92, 6.561], [1.434, 8.998, 8.525], [0.747, 5.16, 5.461], [2.101, 0.444, 15.008], [3.81, 9.864, 6.101], [0.283, 6.925, 9.707], [6.328, 9.951, 10.803], [6.657, 8.116, 12.636], [3.546, 1.201, 12.702], [7.202, 4.192, 7.512], [10.064, 4.243, 6.123], [1.65, 2.541, 11.373], [9.665, 2.366, 17.581], [5.148, 2.332, 8.864], [7.341, 6.294, 5.913], [0.371, 0.977, 8.728], [4.685, 2.36, 12.914], [2.364, 0.159, 10.383], [2.702, 7.331, 5.589], [9.688, 4.899, 7.574], [8.979, 2.593, 8.548], [5.714, 4.137, 5.496], [10.468, 4.962, 11.554], [9.597, 3.978, 18.036], [6.008, 5.104, 11.278], [9.943, 1.676, 7.596], [3.596, 6.684, 17.59], [5.21, 1.019, 7.877], [4.439, 9.252, 12.839], [9.968, 0.836, 25.696], [9.237, 1.464, 18.853], [5.897, 8.126, 18.307], [1.219, 3.23, 23.681], [2.971, 4.647, 24.162], [1.219, 1.984, 25.268], [8.225, 7.229, 25.272], [6.656, 0.68, 20.242], [6.471, 4.648, 24.161], [8.112, 3.38, 21.492], [9.933, 9.557, 22.033], [2.463, 1.4, 16.821], [2.531, 9.472, 17.325], [3.692, 9.591, 14.626], [9.129, 7.996, 13.685], [8.23, 8.478, 23.689], [4.768, 8.601, 16.0], [1.22, 5.757, 23.881], [9.972, 9.893, 24.175], [1.222, 8.479, 23.688], [2.939, 0.583, 20.546], [2.936, 2.144, 21.792], [9.975, 8.525, 25.651], [2.97, 8.527, 25.645], [8.22, 1.982, 25.267], [2.968, 3.28, 25.637], [1.217, 9.714, 20.093], [4.609, 3.407, 21.429], [9.969, 3.278, 25.642], [4.72, 0.509, 23.878], [10.142, 7.049, 21.216], [6.52, 5.442, 17.666], [2.425, 8.022, 14.816], [6.569, 7.295, 21.4], [4.907, 8.398, 21.55], [1.361, 3.432, 21.589], [4.722, 5.761, 23.873], [8.924, 7.038, 18.782], [6.468, 3.278, 25.632], [2.997, 4.574, 22.109], [2.968, 9.895, 24.171], [7.399, 3.876, 18.26], [2.975, 6.084, 25.69], [4.493, 9.575, 19.959], [8.222, 0.505, 23.882], [5.839, 2.949, 17.071], [3.009, 7.244, 20.911], [3.294, 1.002, 18.616], [2.97, 0.839, 25.693], [8.015, 3.486, 11.716], [1.218, 0.507, 23.884], [4.718, 3.235, 23.678], [6.47, 9.896, 24.17], [6.362, 9.841, 21.976], [6.472, 6.085, 25.689], [6.821, 2.722, 19.838], [8.226, 3.23, 23.68], [8.223, 5.758, 23.878], [10.026, 5.629, 19.43], [4.52, 9.685, 17.867], [4.719, 1.985, 25.262], [4.723, 7.231, 25.268], [9.971, 6.083, 25.694], [9.972, 4.644, 24.166], [8.302, 4.748, 20.029], [1.222, 7.23, 25.273], [8.179, 9.47, 19.971], [6.473, 8.527, 25.642], [2.97, 9.6, 22.075], [4.721, 8.483, 23.686], [6.468, 0.838, 25.691], [9.973, 0.382, 20.312], [8.226, 5.04, 9.712], [8.376, 1.352, 21.304], [1.849, 7.687, 16.862], [7.118, 10.402, 15.019], [6.322, 0.309, 18.187], [5.059, 5.661, 15.176], [0.888, 1.723, 20.584], [1.182, 3.899, 12.729], [1.332, 4.685, 19.991], [1.246, 5.248, 14.19], [7.866, 8.503, 18.114], [1.197, 6.699, 18.513], [4.275, 4.485, 19.776], [1.184, 0.215, 12.631], [5.218, 2.432, 14.48], [4.653, 3.874, 15.743], [0.694, 7.129, 13.996], [6.518, 1.232, 16.279], [4.446, 0.541, 16.194], [6.397, 4.207, 22.089], [8.273, 6.207, 12.011], [8.36, 8.156, 21.582], [7.52, 7.728, 16.207], [4.136, 4.593, 10.761], [0.09, 7.619, 15.853], [9.993, 0.057, 14.634], [3.933, 3.783, 12.655], [1.293, 8.306, 21.536], [5.65, 6.888, 16.625], [8.739, 9.206, 15.316], [0.899, 7.459, 12.097], [4.943, 1.433, 20.868], [9.963, 4.141, 22.015], [2.92, 5.849, 19.378], [0.568, 1.864, 17.046], [2.976, 3.234, 16.434]]}, "structure_after_r2SCAN": {"cell_angstrom": [10.5, 10.5, 31.0], "elements": "O O O Si O O Si O O Si Si Si O O Si Si O Si O Si O Si Si Si O O Si O Si O O O Si Si O O Si O O Si O O Si O O O O O O O O O O Si O Si Si O O Si O O O O O O O O Si O O O O O O O Hf Hf Hf Hf Hf Hf O Hf O Hf O O O O Hf O Hf O O O Hf O O Hf O O O O O O Hf Hf O O O O Hf Hf O O O O O O O O O O Hf O O O O O Hf Hf Hf Hf O Hf O Hf O O O O O Hf O O Sn O O O O Sn O O Sn O O O O Sn Sn Sn O O O Sn O Sn O O O Sn Sn Sn O O O Sn O O", "tags": "100100001000001110111101111100100010100001000010111100110001100001110101211222212111111212221122221122111111212121212111212221212211222212121221111111111111111111111111111111111111", "positions_angstrom": [[0.252, 2.487, 13.769], [1.394, 6.51, 7.561], [8.62, 4.161, 5.304], [0.774, 6.206, 10.993], [8.257, 10.079, 8.843], [5.277, 7.773, 5.775], [3.845, 8.242, 6.343], [9.301, 0.424, 6.742], [4.867, 7.922, 10.54], [4.896, 7.31, 9.054], [1.675, 0.043, 8.929], [8.517, 4.153, 8.431], [9.757, 8.275, 7.475], [2.667, 0.768, 7.892], [7.842, 10.028, 10.404], [7.163, 2.155, 11.162], [7.722, 2.604, 16.536], [6.628, 7.547, 6.629], [4.274, 5.83, 9.222], [2.101, 1.072, 11.664], [4.107, 2.649, 10.112], [8.088, 7.757, 12.306], [4.367, 3.67, 6.346], [5.432, 8.89, 11.7], [8.23, 0.932, 11.126], [8.704, 9.796, 16.841], [7.502, 4.935, 11.201], [2.232, 5.425, 11.107], [2.022, 5.938, 6.178], [6.277, 7.185, 8.196], [8.554, 8.729, 11.089], [3.202, 4.806, 6.212], [3.911, 0.792, 6.881], [8.727, 9.536, 7.393], [6.584, 2.383, 9.649], [3.847, 7.892, 7.947], [0.329, 0.885, 13.857], [3.892, 2.138, 5.923], [4.679, 3.568, 7.935], [0.535, 7.675, 8.281], [0.061, 2.708, 6.472], [5.888, 1.858, 12.129], [7.195, 4.681, 5.974], [7.486, 8.92, 6.561], [1.434, 8.998, 8.525], [0.747, 5.16, 5.461], [1.572, 0.484, 14.912], [3.81, 9.864, 6.101], [0.204, 6.933, 9.676], [6.238, 9.953, 10.746], [6.575, 8.232, 12.681], [3.379, 1.192, 12.768], [7.202, 4.192, 7.512], [10.064, 4.243, 6.123], [1.609, 2.544, 11.29], [9.157, 2.49, 17.365], [5.148, 2.332, 8.864], [7.341, 6.294, 5.913], [0.371, 0.977, 8.728], [4.554, 2.363, 12.839], [2.374, 0.146, 10.383], [2.702, 7.331, 5.589], [9.688, 4.899, 7.574], [8.979, 2.593, 8.548], [5.714, 4.137, 5.496], [10.335, 4.963, 11.48], [9.104, 4.068, 17.899], [5.907, 5.035, 11.282], [9.943, 1.676, 7.596], [3.194, 6.716, 17.432], [5.21, 1.019, 7.877], [4.263, 9.272, 12.741], [9.49, 0.907, 25.459], [8.754, 1.477, 18.565], [5.525, 8.318, 18.057], [0.741, 3.301, 23.444], [2.493, 4.718, 23.925], [0.741, 2.055, 25.031], [7.746, 7.3, 25.034], [6.234, 0.814, 19.973], [5.993, 4.719, 23.924], [7.644, 3.514, 21.245], [9.432, 9.67, 21.801], [1.969, 1.529, 16.623], [2.113, 9.567, 17.278], [3.286, 9.75, 14.392], [8.976, 8.018, 13.67], [7.752, 8.549, 23.452], [4.314, 8.766, 15.822], [0.742, 5.828, 23.644], [9.494, 9.964, 23.937], [0.744, 8.55, 23.451], [2.492, 0.675, 20.308], [2.48, 2.23, 21.548], [9.497, 8.596, 25.414], [2.492, 8.598, 25.407], [7.742, 2.053, 25.029], [2.49, 3.35, 25.4], [0.75, 9.804, 19.883], [4.159, 3.479, 21.212], [9.491, 3.349, 25.405], [4.241, 0.58, 23.641], [9.63, 7.182, 20.999], [6.174, 5.698, 17.433], [2.015, 8.217, 14.7], [6.093, 7.382, 21.15], [4.434, 8.475, 21.311], [0.891, 3.506, 21.343], [4.244, 5.832, 23.636], [8.602, 7.118, 18.412], [5.99, 3.349, 25.395], [2.522, 4.653, 21.864], [2.49, 9.966, 23.934], [6.909, 4.077, 18.046], [2.497, 6.155, 25.453], [4.049, 9.685, 19.741], [7.744, 0.576, 23.645], [5.298, 3.213, 16.916], [2.601, 7.331, 20.78], [2.834, 1.188, 18.414], [2.492, 0.91, 25.456], [7.914, 3.455, 11.764], [0.74, 0.578, 23.646], [4.239, 3.306, 23.441], [5.992, 9.967, 23.933], [5.989, 9.89, 21.732], [5.994, 6.156, 25.452], [6.394, 2.854, 19.617], [7.748, 3.3, 23.443], [7.745, 5.829, 23.641], [9.584, 5.751, 19.265], [4.111, 9.843, 17.653], [4.24, 2.056, 25.025], [4.245, 7.302, 25.031], [9.493, 6.154, 25.457], [9.494, 4.716, 23.929], [7.805, 4.946, 19.836], [0.744, 7.301, 25.036], [7.746, 9.563, 19.666], [5.995, 8.598, 25.405], [2.495, 9.696, 21.845], [4.243, 8.554, 23.449], [5.99, 0.909, 25.454], [9.514, 0.488, 20.071], [8.169, 4.998, 9.733], [7.944, 1.477, 21.054], [1.493, 7.772, 16.809], [6.574, 10.625, 14.813], [5.842, 0.539, 17.949], [4.607, 5.842, 14.944], [0.424, 1.817, 20.334], [1.056, 3.898, 12.607], [0.898, 4.712, 19.711], [1.277, 5.218, 14.052], [7.516, 8.57, 17.793], [0.838, 6.946, 18.578], [3.875, 4.583, 19.567], [1.007, 0.226, 12.519], [5.045, 2.581, 14.416], [4.157, 4.066, 15.47], [0.501, 7.041, 13.968], [5.984, 1.492, 16.058], [3.947, 0.699, 15.974], [5.925, 4.306, 21.866], [8.109, 6.19, 12.036], [7.826, 8.343, 21.35], [7.05, 7.893, 15.877], [4.043, 4.603, 10.696], [-0.093, 7.135, 15.86], [9.46, 0.202, 14.232], [3.791, 3.779, 12.606], [0.821, 8.385, 21.285], [5.214, 7.06, 16.389], [8.155, 9.423, 14.963], [0.718, 7.422, 12.083], [4.53, 1.517, 20.679], [9.509, 4.258, 21.757], [2.495, 5.929, 19.244], [0.071, 2.037, 16.81], [2.501, 3.311, 16.058]]}, "run_times": ["melt and quench of 2 cells with the learned potential PET-MAD, 64 runs (180 atoms): 2,368 to 6,278 s each on 4 vCPUs (AMD EPYC, Intel Xeon).", "r²SCAN relaxation, 126 runs (180 atoms): 95 to 953 s each on 16 vCPUs (AMD EPYC, Intel Xeon).", "HSE06 single point, 4 runs (180 atoms): 495 to 912 s each on 16 vCPUs (AMD EPYC, Intel Xeon)."]}